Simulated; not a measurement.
{"formula": "GdCo2CmO6", "space_group": "Pmc2_1", "property": "effective masses", "method": {"name": "r²SCAN+U without spin–orbit coupling or phonons, as the bare bands' conductivity masses, averaged over each edge's carriers at 300 K", "program": "The DFT code and BoltzTraP2 26.3.1"}, "notes": ["A carrier's mass is the harmonic mean over directions.", "The distance to the next band is the least at one k-point, among the states within 0.1 eV of the edge.", "The masses are averaged over magnetic domains.", "The moments are held in their order, which a real crystal may have lost at 300 K. Another order, even of nearly the same energy, can halve or double a heavy mass.", "These masses can depend strongly on the U, and with the same U two codes differed by a quarter in one of our tests. Real carriers in such a crystal may hop as small polarons, which are left out.", "In reality an actinide's 5f bands are much changed by spin–orbit coupling and by correlation, which are left out, so the figures for any edge that is made of them are only a rough guide.", "Coordinates of k are in the reciprocal axes of the conventional cell.", "The remaining notes are on the crystal's structure and ground state.", "Nearly all the compounds of Cm from which the hull is built are copies of like elements' compounds, so a missing competing phase is likelier than usual.", "In our tests on oxides, the gap in r²SCAN with a U missed measured ones by 0.5 eV on average, and was about as often too wide as too narrow.", "With spin–orbit coupling a gap in r²SCAN+U is usually too narrow, so it needn't be nearer the real one than the gap without.", "r²SCAN+U can choose the wrong magnetic order, or give one to a crystal that really has none."], "caution": "Some of these results are doubtful; see the notes after them.", "structure": {"cell": {"a": 7.508, "b": 5.288, "c": 5.409}, "sites": [["Gd", "2a", 0, 0.2373, 0], ["Co", "4c", 0.2475, 0.2503, 0.4457], ["Cm", "2b", 0.5, 0.2619, 0.895], ["O", "2a", 0, 0.3371, 0.4243], ["O", "2b", 0.5, 0.1703, 0.4613], ["O", "4c", 0.202, 0.0433, 0.7362], ["O", "4c", 0.2903, 0.4557, 0.1545]], "relaxed_in": "r²SCAN+U (U = 2.3 eV on Co)", "starting_structure": "a guess, made by putting other elements into another crystal's structure, with its cell estimated from like compounds, by learned potentials and a fit to DFT's volumes"}, "values": {"electron_mass_mₑ": 1.2, "electron_masses_by_direction_mₑ": {"along b": 0.91, "along c": 1.1, "along a": 2.0}, "electron_density_of_states_mass_mₑ": 1.1, "effective_density_of_conduction_states_at_300_K_per_cm3": 2.9e+19, "conduction_bottom_at": "Γ", "distance_to_the_next_conduction_band_of_its_spin_eV": 0.02, "hole_mass_mₑ": 8.1, "hole_masses_by_direction_mₑ": {"along b": 4.0, "along c": 11, "along a": 28}, "hole_density_of_states_mass_mₑ": 8.4, "effective_density_of_valence_states_at_300_K_per_cm3": 6.1e+20, "valence_top_at": "near k = (0.49, 0.06, 0.27)", "distance_to_the_next_valence_band_of_its_spin_eV": 0.09}, "ground_state": {"method": "r²SCAN+U", "program": "dft", "energy_above_hull_meV_per_atom": 21, "magnetic_order": "antiferromagnetic"}, "notes_on_the_results": {"notes": ["The gap of these bands, 1.28 eV, is well under HSE06's, 2.61, so their edges may be other states than the real ones, or have other shapes."], "on_the_method": {"known_error": "We have no test on magnets or on bands as narrow as its holes', whose masses depend strongly on the functional and the U, and whose real carriers often hop as small polarons."}}, "run_times": {"this_property": ["r²SCAN+U single point with band energies, 6 runs (20 atoms, 200 k-points, spin-polarised): from 2.7 min (bands at 1 k-point) to 7.8 min (bands at 320 k-points) on 16 vCPUs (Intel Xeon), summing to 31 min.", "BoltzTraP2, band interpolation and Boltzmann transport (20 atoms, 15 bands, 591 irreducible k-points): 9 s on 4 vCPUs (AMD EPYC).", "Together these used 8.4 vCPU-hours."]}}